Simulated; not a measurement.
{"formula": "FePdSi", "space_group": "P4/nmm", "property": "Bader charges", "method": {"name": "r²SCAN, with Bader's analysis of the density", "program": "our DFT code", "known_error": "In our tests on over 100 crystals, our DFT code's and VASP's mean charges of an element differed by 0.01 e in the median, and by about 0.3 e at most, in perchlorates, where our DFT code's match a calculation with all the electrons."}, "notes": ["A Bader charge is not an oxidation state: in a salt it's usually smaller, and in an alloy it also counts how the atoms share the space.", "Our own script averages the atoms' charges, and gives any maximum of the density on a bond between two like atoms of a non-metal or metalloid to those atoms.", "Electrons between the atoms, as in an electride, count as an atom's unless the density has a maximum there.", "The remaining notes are on the crystal's structure and ground state.", "r²SCAN puts the magnetic metals Cr, Fe and Co too low in energy beside many of their compounds, so one that has been made can seem unstable, most of all where that element is among its competing phases.", "r²SCAN can give a metal moments that are too large, or that the real one lacks, and can choose the wrong order."], "values": {"mean_charges_e": {"Fe": 0.13, "Pd": -0.39, "Si": 0.26}, "mean_basin_volumes_Å3": {"Fe": 10.8, "Pd": 16.3, "Si": 11.9}}, "structure": {"origin_choice": 2, "cell": {"a": 3.526, "c": 6.272}, "sites": [["Fe", "2a", 0.75, 0.25, 0], ["Pd", "2c", 0.25, 0.25, 0.3655], ["Si", "2c", 0.25, 0.25, 0.7478]], "relaxed_in": "r²SCAN", "starting_structure": "a calculated one from the Alexandria database"}, "ground_state": {"method": "r²SCAN", "program": "our DFT code", "energy_above_hull_meV_per_atom": 85, "magnetic_order": "ferromagnetic"}, "run_times": {"this_property": ["Our DFT code, r²SCAN single point with Bader charges (6 atoms, 1,152 k-points, spin-polarised): 51 s on 4 vCPUs (AMD EPYC)."]}}